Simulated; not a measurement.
{"formula": "CaMnF6", "space_group": "R-3", "property": "surface energy and band edges", "of": {"face": "(0 0 0 1)", "termination": "half a plane of Ca, with 3 F at 1.32 Å beneath it as cut"}, "method": {"name": "r²SCAN+U (U = 1.7 eV on Mn) on a slab", "program": "dft"}, "notes": ["The cut leaves half of one plane on each side, and a face that ends in a whole plane can have very different values.", "The cut breaks 12.8 Ca–F (2.26 Å) bonds per nm², for the two new faces together.", "With a U, the d or f electrons at a face may have several states, and no other was sought.", "The slab is bare and stoichiometric. A learned potential (PET-OMat) chose its cut and starting positions, from which r²SCAN+U relaxed it.", "The remaining notes are on the crystal's structure and ground state.", "In our tests on five chlorides and bromides, the gap in r²SCAN with a U was up to 1.5 eV too narrow. We have tested no fluoride, whose gap may be several eV too narrow.", "r²SCAN+U can choose the wrong magnetic order, or give one to a crystal that really has none."], "caution": "Some of these results are doubtful; see the notes after them.", "structure": {"cell": {"a": 5.196, "c": 14.225}, "sites": [["Ca", "3a", 0, 0, 0], ["Mn", "3b", 0, 0, 0.5], ["F", "18f", 0.01, 0.2883, 0.5738]], "relaxed_in": "r²SCAN+U (U = 1.7 eV on Mn)", "starting_structure": "a calculated one from the Materials Project", "slab": {"atoms": 48, "thickness_A": 14.2, "surface_cell": {"a": 5.2, "b": 9.0, "gamma": 90.0}}}, "values": {"surface_energy_J_per_m2": null, "ionisation_energy_eV": null, "electron_affinity_eV": null}, "ground_state": {"method": "r²SCAN+U", "program": "dft", "energy_above_hull_meV_per_atom": 0, "magnetic_order": "ferromagnetic", "kind_of_order_is_decided_in_this_method": false}, "notes_on_the_results": {"notes": ["More than 3.5 Å below the face, neighbouring atoms move 0.9 Å against each other as the slab relaxes, so it may no longer be a piece of this crystal. So its figures are unreliable, and none is given as a value.", "The remaining notes are on the crystal's structure and ground state.", "The magnetic order is undecided, since the lowest states are too close to rank with confidence.", "The gap depends on the order: in r²SCAN+U and on the same k-points, another state, with opposed spins and no net moment, has a gap that is 0.06 eV wider."], "on_the_method": {"known_error": "None applies, since it gives no value."}}, "run_times": {"this_property": ["The learned potential PET-OMat, first guess at the structure, which DFT may not use (8 atoms): 9 s on 4 vCPUs (AMD EPYC).", "The learned potential PET-OMat, screening and relaxations of candidate slabs, 3 runs (at most 96 atoms): from 73 s (1 face) to 8.7 min (14 faces) on 16 vCPUs (AMD EPYC), summing to 12 min.", "r²SCAN+U relaxation in a fixed cell (24 atoms, 12 k-points, spin-polarised, cell with vacuum, 6 steps): 82 s on 4 vCPUs (Intel Xeon 6975P-C).", "r²SCAN+U relaxation in a fixed cell, 2 runs (48 atoms, 8 k-points, spin-polarised, cell with vacuum): 87 s (10 steps) and 97 s (8 steps) on 16 vCPUs (AMD EPYC).", "r²SCAN+U single point, 6 runs (spin-polarised): from 10 s (8 atoms, 112 k-points) to 2.7 min (48 atoms, 12 k-points, cell with vacuum) on 4 vCPUs, summing to 6.8 min.", "r²SCAN+U relaxation in a fixed cell (40 atoms, 12 k-points, spin-polarised, cell with vacuum, 6 steps): 97 s on 16 vCPUs (Intel Xeon).", "r²SCAN+U single point, 2 runs (spin-polarised, cell with vacuum): 20 s (24 atoms, 9 k-points) and 81 s (40 atoms, 16 k-points) on 16 vCPUs (Intel Xeon).", "r²SCAN+U single point with band energies (40 atoms, 16 k-points, bands at 38 k-points, spin-polarised, cell with vacuum): 2.1 min on 16 vCPUs (Intel Xeon).", "r²SCAN+U single point with band energies (8 atoms, 4×4×4 k-mesh, bands at 1 k-point, spin-polarised): 9 s on 4 vCPUs (Intel Xeon).", "HSE06 single point with band energies (8 atoms, 4×4×4 k-mesh, bands at 1 k-point, spin-polarised): 13 s on 16 vCPUs (AMD EPYC).", "HSE06 single point (24 atoms, 9 k-points, spin-polarised, cell with vacuum): 30 s on 16 vCPUs (AMD EPYC).", "Together these used 6.3 vCPU-hours.", "These runs were for 3 cuts of its faces together."]}}